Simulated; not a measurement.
{"formula": "Ba2GaAsO", "space_group": "P2_1/m", "property": "Bader charges", "method": {"name": "r²SCAN+rVV10, with Bader's analysis of the density", "program": "our DFT code", "known_error": "In our tests on over 100 crystals, our DFT code's and VASP's mean charges of an element differed by 0.01 e in the median, and by about 0.3 e at most, in perchlorates, where our DFT code's match a calculation with all the electrons."}, "notes": ["Sites are numbered by element in the order of the structure's list, and are given only where an element's atoms differ by 0.05 e or more.", "A Bader charge is not an oxidation state: in a salt it's usually smaller, and in an alloy it also counts how the atoms share the space.", "Our own script averages the atoms' charges, and gives any maximum of the density on a bond between two like atoms of a non-metal or metalloid to those atoms."], "caution": "The crystal's structure or ground state is in some doubt; see the notes after the results.", "structure": {"cell": {"a": 6.519, "b": 4.44, "c": 9.445, "beta": 100.71}, "sites": [["Ba", "2e", 0.1923, 0.25, 0.401], ["Ba", "2e", 0.6995, 0.25, 0.9379], ["Ga", "2e", 0.6692, 0.25, 0.3177], ["As", "2e", 0.1481, 0.25, 0.7795], ["O", "2e", 0.4045, 0.25, 0.1934]], "relaxed_in": "r²SCAN+rVV10", "starting_structure": "a calculated one from the Alexandria database"}, "values": {"mean_charges_e": {"Ba": 1.35, "Ga": 0.19, "As": -1.5, "O": -1.4}, "charges_of_unlike_sites_e": {"Ba1": 1.29, "Ba2": 1.41}, "mean_basin_volumes_Å3": {"Ba": 28.0, "Ga": 24.3, "As": 37.7, "O": 16.3}}, "ground_state": {"method": "r²SCAN+rVV10", "program": "our DFT code", "energy_above_hull_meV_per_atom": 67, "magnetic_order": "none"}, "notes_on_the_results": {"notes": ["The remaining notes are on the crystal's structure and ground state.", "In r²SCAN+rVV10, a gap as narrow as this crystal's is often half the real one, or less."]}, "run_times": {"this_property": ["Our DFT code, r²SCAN+rVV10 single point with Bader charges (10 atoms, 144 k-points): 11 s on 16 vCPUs (AMD EPYC)."]}}